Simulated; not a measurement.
{"material": "amorphous SiO₂/largely crystalline HfO₂ with an oxide layer of 75% Ca and 25% La", "family": "dipole layers between amorphous silica and largely crystalline hafnia", "design": {"dopant": "La", "codopant": "Ca", "share": 75}, "added_cations_1e14_per_cm2": {"Ca": 5.44, "La": 1.81}, "method": "Learned potentials made this structure. NEP89 quenched the two films, and PET-MAD relaxed them, and then, with every mass set to 25 u, melted the middle of the stack at 5000 K, held it at 3200 K for 4.5 ps, cooled it to 1400 K in 9 ps and then to 100 K, and relaxed it. r²SCAN at 500 eV (PAW, Γ point, dipole correction) then relaxed it for up to 12 steps, towards 0.12 eV/Å. Atoms tagged 0 stayed where the potentials put them, and those tagged 2 moved as one body. The undoped stacks' and crystalline oxides' values were calculated beforehand in the DFT code, with the same PAW files. A threshold shift is the vacuum step of a blank, which is the same stack with a layer of HfO₂, less this stack's.", "check_against_measurements": "This method missed its check: for six elements, differences between mean shifts were 0.32 V off, where 0.25 was allowed and predicting no change gives 0.44. That supports a large change's direction, and not its size. The other quantities are unchecked. No measured shift was compared for Ca.", "limits": "There is no silicon channel, gate metal or fixed charge, and the layer was put at the interface by hand. The potentials have no explicit long-range electrostatics. PET-MAD's energies favour large dipoles more than r²SCAN's do, so it probably exaggerates differences between layers. The slab's free faces can set its gap. The melt's height is fixed by an assumed volume for each oxide, which the added thickness mostly repeats.", "note": "This is one small glass. Its step scatters from glass to glass by 0.6 to 1.2 V, depending on the layer, so only the mean of many is a prediction. A state's shares are as the DFT code divides it among the atoms, and another division would give other shares.", "zero_of_the_shifts": "The blank only adds HfO₂ to HfO₂, which should shift nothing, yet its vacuum step lies 0.26 ± 0.05 V from that of the stack with no layer, for an unknown cause. So the zero of these shifts is unsure by about that much, and those from the blank were mostly more negative than the measured ones.", "threshold_shift_of_all_cells_V": {"mean": -0.811, "standard_error": 0.077, "cells": 128, "mean_from_the_stack_with_no_layer": -0.547}, "r2SCAN": {"vacuum_step_hafnia_less_silica_eV": -0.046, "slab_gap_eV": 3.604, "highest_filled_state_shares": {"Si": 0.0, "O": 0.95, "Hf": 0.04, "Ca": 0.0, "La": 0.0}, "lowest_empty_state_shares": {"Si": 0.04, "O": 0.46, "Hf": 0.02, "Ca": 0.17, "La": 0.32}, "threshold_shift_V": -1.867, "largest_force_left_eV_per_angstrom": 0.085, "dopants": {"Ca": {"effective_coordination_number": 4.85, "oxygen_bond_angstrom": 2.311, "share_of_its_oxygens_on_Si": 0.5, "share_of_its_oxygens_on_Hf": 0.58}, "La": {"effective_coordination_number": 4.67, "oxygen_bond_angstrom": 2.375, "share_of_its_oxygens_on_Si": 0.33, "share_of_its_oxygens_on_Hf": 0.67}}, "Si_O_Si_bridges": 43, "oxygens_on_one_Si": 10, "O_O_bonds": 0}, "structure_from_the_learned_potentials": {"cell_angstrom": [10.5, 10.5, 29.0], "elements": "Si Si O O O O Si Si O Si Si Si O O Si O O O O O Si Si Si O Si Si O O Si Si O Si O O O O O Si Si O O O O O O O O O O O Si O Si O O O Si O O O Si O O O O O O O O Si Si O O O O O O O O Hf Hf O Hf Hf O O Hf O O Hf Hf O O O Hf O O O O O O O Hf O O Hf Hf Hf Hf O O Hf Hf O O O Hf Hf O O O O O O Hf O O Hf Hf O O O O Hf O O Hf O O O Hf O Hf O O O O O Ca O O Ca Ca La O Ca O Ca Ca O La", "tags": "01010001011101111101010101100000111011110001101110110101101000011001101012222211222222211221121212121111111222211221222111212212121221111122111111111111111111111", "positions_angstrom": [[0.085, 1.847, 6.389], [1.006, 8.067, 9.399], [5.733, 1.923, 9.052], [1.304, 2.517, 11.545], [9.48, 2.924, 5.758], [9.494, 8.159, 6.329], [8.336, 3.964, 6.385], [2.222, 8.092, 12.231], [6.788, 7.422, 6.099], [2.981, 2.852, 11.477], [6.816, 2.117, 10.276], [5.074, 0.608, 12.332], [6.843, 3.628, 5.81], [3.509, 7.579, 11.407], [4.969, 8.132, 11.111], [3.127, 4.118, 12.515], [6.026, 7.076, 11.715], [10.171, 8.094, 13.266], [8.656, 5.58, 6.28], [7.651, 8.064, 13.428], [0.212, 9.227, 6.68], [0.156, 3.71, 11.31], [4.4, 2.756, 8.657], [9.254, 3.666, 12.195], [8.275, 7.118, 6.761], [8.825, 7.052, 9.817], [1.22, 8.597, 10.961], [4.267, 8.167, 5.318], [3.259, 9.254, 6.068], [3.869, 7.798, 8.436], [1.657, 8.867, 5.957], [5.261, 3.991, 6.071], [9.065, 1.946, 15.775], [8.384, 5.668, 10.528], [2.164, 6.704, 13.154], [4.216, 2.88, 5.446], [5.075, 9.608, 11.729], [10.13, 0.714, 15.977], [6.648, 6.794, 13.194], [3.551, 3.216, 9.995], [1.594, 2.156, 5.84], [10.28, 0.24, 6.193], [2.362, 7.375, 8.864], [5.038, 8.102, 9.513], [2.431, 9.321, 13.211], [8.092, 7.309, 8.381], [8.325, 1.774, 9.73], [3.681, 1.479, 11.962], [6.879, 3.64, 10.894], [3.715, 9.208, 7.638], [7.956, 4.59, 11.623], [8.635, 8.212, 10.93], [5.203, 6.975, 5.997], [7.488, 5.329, 13.006], [8.313, 3.641, 7.965], [9.041, 10.302, 12.543], [8.859, 8.734, 12.486], [0.012, 2.103, 7.991], [10.396, 6.904, 9.458], [4.516, 6.73, 7.437], [3.172, 1.799, 6.117], [5.078, 5.465, 5.371], [3.427, 1.845, 7.728], [0.87, 5.082, 11.712], [10.182, 3.71, 9.806], [3.462, 0.288, 5.561], [4.916, 3.97, 7.683], [5.18, 0.651, 13.911], [6.331, 1.275, 11.547], [9.313, 2.744, 8.859], [1.885, 5.133, 12.993], [0.502, 9.185, 8.299], [9.223, 6.315, 15.826], [4.276, 4.276, 21.87], [1.799, 2.521, 23.627], [4.608, 6.026, 23.681], [9.858, 2.519, 23.682], [1.799, 6.023, 23.628], [5.285, 7.759, 18.074], [9.237, 6.052, 18.107], [3.165, 9.523, 22.154], [7.048, 9.524, 23.626], [5.753, 7.772, 23.256], [0.501, 4.268, 23.257], [4.275, 0.774, 21.87], [1.748, 7.774, 21.669], [0.5, 7.77, 23.256], [3.844, 5.978, 16.359], [7.899, 0.544, 17.955], [0.504, 0.769, 23.257], [8.416, 9.522, 22.154], [1.481, 7.685, 15.537], [5.589, 2.566, 19.709], [9.528, 0.77, 21.869], [4.173, 2.556, 18.232], [6.998, 7.769, 21.669], [2.769, 7.788, 18.099], [1.799, 9.521, 23.627], [0.081, 0.654, 17.569], [7.05, 6.025, 23.629], [0.333, 9.595, 19.643], [2.852, 9.583, 19.977], [6.751, 4.29, 19.528], [5.274, 4.359, 17.99], [5.334, 0.749, 18.073], [1.401, 7.782, 19.507], [1.485, 4.203, 19.603], [3.164, 6.025, 22.154], [5.75, 0.772, 23.257], [4.607, 9.522, 23.681], [7.046, 2.521, 23.626], [4.154, 9.485, 18.321], [9.278, 9.482, 18.308], [9.858, 6.02, 23.679], [1.748, 4.272, 21.671], [5.634, 6.015, 19.862], [8.415, 2.519, 22.155], [8.415, 6.02, 22.154], [4.605, 2.526, 23.682], [8.161, 9.51, 20.034], [0.414, 2.526, 19.56], [2.712, 4.209, 18.047], [9.526, 4.268, 21.87], [8.051, 2.532, 20.022], [3.165, 2.524, 22.154], [6.998, 0.772, 21.67], [10.42, 4.432, 17.213], [5.75, 4.274, 23.258], [10.159, 7.97, 15.285], [6.995, 4.274, 21.671], [8.186, 6.019, 19.953], [1.748, 0.774, 21.669], [9.526, 7.771, 21.867], [6.709, 7.77, 19.578], [8.013, 7.826, 18.016], [2.838, 6.024, 20.028], [6.734, 0.804, 19.608], [2.798, 0.849, 17.902], [4.276, 7.774, 21.868], [9.858, 9.52, 23.681], [1.522, 0.818, 19.476], [0.35, 5.918, 19.441], [4.14, 6.082, 18.399], [5.615, 9.521, 19.821], [4.654, 2.392, 16.159], [0.828, 0.818, 14.908], [2.914, 2.477, 20.008], [1.201, 4.572, 14.342], [3.73, 7.828, 15.091], [4.408, 9.677, 16.228], [5.61, 6.559, 14.353], [0.683, 0.211, 12.691], [3.076, 0.803, 15.424], [6.32, 0.545, 15.964], [10.494, 7.815, 17.822], [5.332, 4.612, 15.717], [9.33, 9.746, 15.937], [9.233, 2.56, 18.127], [1.706, 5.615, 16.427], [7.894, 4.474, 17.831], [9.509, 4.165, 15.093]]}, "structure_after_r2SCAN": {"cell_angstrom": [10.5, 10.5, 29.0], "elements": "Si Si O O O O Si Si O Si Si Si O O Si O O O O O Si Si Si O Si Si O O Si Si O Si O O O O O Si Si O O O O O O O O O O O Si O Si O O O Si O O O Si O O O O O O O O Si Si O O O O O O O O Hf Hf O Hf Hf O O Hf O O Hf Hf O O O Hf O O O O O O O Hf O O Hf Hf Hf Hf O O Hf Hf O O O Hf Hf O O O O O O Hf O O Hf Hf O O O O Hf O O Hf O O O Hf O Hf O O O O O Ca O O Ca Ca La O Ca O Ca Ca O La", "tags": "01010001011101111101010101100000111011110001101110110101101000011001101012222211222222211221121212121111111222211221222111212212121221111122111111111111111111111", "positions_angstrom": [[0.085, 1.847, 6.389], [1.004, 8.061, 9.392], [5.733, 1.923, 9.052], [1.295, 2.527, 11.494], [9.48, 2.924, 5.758], [9.494, 8.159, 6.329], [8.336, 3.964, 6.385], [2.222, 8.106, 12.204], [6.788, 7.422, 6.099], [2.966, 2.852, 11.433], [6.823, 2.115, 10.27], [5.045, 0.613, 12.276], [6.843, 3.628, 5.81], [3.509, 7.594, 11.382], [4.974, 8.13, 11.092], [3.117, 4.112, 12.474], [6.026, 7.06, 11.668], [10.151, 8.282, 13.248], [8.656, 5.58, 6.28], [7.631, 8.08, 13.373], [0.212, 9.227, 6.68], [0.162, 3.727, 11.27], [4.4, 2.756, 8.657], [9.264, 3.694, 12.159], [8.275, 7.118, 6.761], [8.831, 7.058, 9.81], [1.219, 8.608, 10.935], [4.267, 8.167, 5.318], [3.259, 9.254, 6.068], [3.869, 7.798, 8.436], [1.657, 8.867, 5.957], [5.261, 3.991, 6.071], [8.896, 2.016, 15.639], [8.379, 5.67, 10.494], [2.139, 6.708, 13.1], [4.216, 2.88, 5.446], [5.086, 9.602, 11.709], [9.978, 0.798, 15.857], [6.638, 6.808, 13.159], [3.542, 3.25, 9.962], [1.594, 2.156, 5.84], [10.28, 0.24, 6.193], [2.362, 7.375, 8.864], [5.043, 8.11, 9.494], [2.435, 9.341, 13.173], [8.092, 7.309, 8.381], [8.331, 1.77, 9.722], [3.662, 1.461, 11.853], [6.886, 3.64, 10.881], [3.715, 9.208, 7.638], [7.957, 4.605, 11.595], [8.635, 8.224, 10.898], [5.203, 6.975, 5.997], [7.487, 5.339, 12.978], [8.313, 3.641, 7.965], [8.918, 10.377, 12.42], [8.805, 8.803, 12.444], [0.012, 2.103, 7.991], [10.399, 6.897, 9.439], [4.516, 6.73, 7.437], [3.172, 1.799, 6.117], [5.078, 5.465, 5.371], [3.427, 1.845, 7.728], [0.892, 5.101, 11.617], [10.172, 3.736, 9.773], [3.462, 0.288, 5.561], [4.916, 3.97, 7.683], [5.109, 0.705, 13.848], [6.324, 1.273, 11.526], [9.313, 2.744, 8.859], [1.875, 5.137, 12.924], [0.502, 9.185, 8.299], [9.105, 6.377, 15.681], [4.084, 4.363, 21.727], [1.607, 2.608, 23.485], [4.416, 6.113, 23.538], [9.666, 2.605, 23.539], [1.608, 6.11, 23.485], [5.129, 7.837, 17.935], [9.065, 6.128, 17.944], [2.974, 9.61, 22.012], [6.856, 9.611, 23.483], [5.561, 7.859, 23.113], [0.31, 4.355, 23.114], [4.084, 0.861, 21.728], [1.556, 7.86, 21.526], [0.309, 7.856, 23.113], [3.746, 6.008, 16.242], [7.741, 0.641, 17.833], [0.312, 0.856, 23.114], [8.224, 9.608, 22.011], [1.41, 7.681, 15.421], [5.407, 2.651, 19.611], [9.336, 0.857, 21.727], [4.007, 2.641, 18.126], [6.806, 7.856, 21.526], [2.612, 7.86, 17.958], [1.607, 9.608, 23.485], [-0.08, 0.754, 17.447], [6.858, 6.111, 23.486], [0.157, 9.666, 19.497], [2.666, 9.666, 19.828], [6.586, 4.373, 19.398], [5.112, 4.432, 17.907], [5.161, 0.838, 17.98], [1.243, 7.869, 19.359], [1.305, 4.286, 19.468], [2.973, 6.112, 22.012], [5.559, 0.859, 23.114], [4.416, 9.609, 23.538], [6.854, 2.608, 23.483], [3.995, 9.564, 18.205], [9.105, 9.574, 18.184], [9.667, 6.106, 23.536], [1.556, 4.359, 21.528], [5.464, 6.105, 19.742], [8.223, 2.606, 22.013], [8.224, 6.107, 22.011], [4.414, 2.612, 23.54], [7.983, 9.591, 19.888], [0.236, 2.614, 19.431], [2.558, 4.286, 17.929], [9.334, 4.355, 21.728], [7.874, 2.63, 19.87], [2.974, 2.611, 22.011], [6.806, 0.858, 21.527], [10.276, 4.48, 17.08], [5.559, 4.36, 23.115], [10.095, 8.043, 15.304], [6.804, 4.36, 21.529], [8.02, 6.094, 19.789], [1.556, 0.861, 21.527], [9.335, 7.858, 21.724], [6.545, 7.854, 19.437], [7.861, 7.913, 17.867], [2.651, 6.111, 19.888], [6.56, 0.898, 19.489], [2.636, 0.934, 17.756], [4.085, 7.861, 21.725], [9.666, 9.606, 23.538], [1.347, 0.905, 19.333], [0.182, 6.018, 19.251], [3.983, 6.163, 18.29], [5.441, 9.596, 19.692], [4.543, 2.488, 16.061], [0.698, 0.896, 14.813], [2.729, 2.557, 19.865], [1.139, 4.556, 14.229], [3.668, 7.874, 15.038], [4.277, 9.752, 16.13], [5.587, 6.589, 14.303], [0.586, 0.136, 12.668], [2.969, 0.89, 15.334], [6.205, 0.631, 15.904], [10.334, 7.929, 17.604], [5.307, 4.681, 15.681], [9.182, 9.844, 15.805], [9.071, 2.652, 17.997], [1.616, 5.608, 16.281], [7.714, 4.568, 17.649], [9.391, 4.223, 14.966]]}, "run_times": ["melt and quench of 2 cells with the learned potential PET-MAD, 64 runs (161 atoms): 1,942 to 5,912 s each on 4 vCPUs (AMD EPYC, Intel Xeon).", "r²SCAN relaxation, 128 runs (161 atoms): 113 to 760 s each on 16 vCPUs (AMD EPYC, Intel Xeon).", "HSE06 single point, 4 runs (161 atoms): 579 to 783 s each on 16 vCPUs (AMD EPYC, Intel Xeon)."]}